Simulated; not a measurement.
{"formula": "Ni3P", "space_group": "I-4", "property": "a first look at the mean thermal expansion and, from orthorhombic up, each axis's", "method": {"name": "quasi-harmonic phonons in a learned potential, starting from the crystal as relaxed in r²SCAN", "program": "the learned potential PET-MAD", "settings": {"potential": "PET-MAD"}, "run_in": "PET-MAD", "by_quantity": ["bulk modulus: PET-MAD, Reuss's bound at 300 K, on a structure that the potential relaxed and DFT didn't", "Grüneisen parameter: PET-MAD, quasi-harmonic to first order, on a structure that the potential relaxed and DFT didn't, at 300 K", "heat capacity: PET-MAD, quasi-harmonic to first order, at constant pressure, on a structure that the potential relaxed and DFT didn't, at 300 K", "linear thermal expansion: PET-MAD, quasi-harmonic to first order, on a structure that the potential relaxed and DFT didn't, at 300 K; a mean over directions", "mean linear thermal expansion: PET-MAD, quasi-harmonic to first order, on a structure that the potential relaxed and DFT didn't; a mean over directions"], "in_general": "The potential, not DFT, relaxes the crystal, whose phonons are calculated with it pulled and pushed. Grüneisen's relation gives the expansion, at the volume of 0 K. A potential's phonons can change erratically with strain. Which axis expands most is often wrong. The potential gives the forces and stresses. Our own scripts relax the crystal and take its compliance and force constants by finite differences, phonopy interpolates those, and the scripts sum over the modes.", "caveats": ["This first-order formula was chosen here over the full quasi-harmonic one because it matched measured expansions better, and this crystal may have been among those compared."]}, "caution": "Some of these results are doubtful; see the notes after them.", "values": {"mean_linear_thermal_expansion_at_300_K_by_a_learned_potential_in_10⁻⁶/K": 13.5, "mean_linear_thermal_expansion_from_300_to_1000_K_by_a_learned_potential_in_10⁻⁶/K": 14.5, "mean_Grüneisen_parameter_at_300_K_by_a_learned_potential": 2.19, "thermal_pressure_coefficient_at_300_K_by_a_learned_potential_in_MPa/K": 7.63, "Reuss_bulk_modulus_at_300_K_by_a_learned_potential_in_GPa": "184.3 (and 192.7 at 0 K without vibrations)", "heat_capacity_at_constant_pressure_at_300_K_by_a_learned_potential_in_J/(K·mol_of_atoms)": 23.1, "thermal_expansion_along_a_at_300_K_by_a_learned_potential_in_10⁻⁶/K": 14.8, "thermal_expansion_along_b_at_300_K_by_a_learned_potential_in_10⁻⁶/K": 14.8, "thermal_expansion_along_c_at_300_K_by_a_learned_potential_in_10⁻⁶/K": 10.8}, "structure": {"cell": {"a": 8.867, "c": 4.328}, "sites": [["Ni", "8g", 0.0328, 0.1344, 0.2264], ["Ni", "8g", 0.0767, 0.6118, 0.0083], ["Ni", "8g", 0.1674, 0.7204, 0.495], ["P", "8g", 0.0488, 0.215, 0.7308]], "relaxed_in": "r²SCAN", "starting_structure": "a measured one from the Crystallography Open Database"}, "notes_on_the_results": {"notes": ["Thermal expansion, quasi-harmonic to first order, in the learned potential PET-MAD, which learned r²SCAN. The potential itself relaxed the crystal, to 10.63 Å³ per atom, and every value here is for that structure, which DFT didn't relax. The phonons are on a dense mesh, with the crystal pulled and pushed a little. The axes are those of its cell in I-4, with a = 8.88 and c = 4.32 Å. The values along them are very unsure: the length of our pulls alone can part two equivalent directions by 10 × 10⁻⁶/K, as it did when hcp Zr was treated as orthorhombic. It leaves out electrons, spins, defects, melting and other changes of phase, and any anharmonicity beyond the modes' shift with strain.", "At 300 K the mean linear coefficient is 13.5 × 10⁻⁶/K: 14.8 across c and 10.8 along c. The mean coefficient is 7.6 at 100 K, 12.0 at 200 K, 14.1 at 400 K, 14.4 at 500 K, 14.6 at 700 K and 14.8 at 1000 K, and averages 14.5 from 300 to 1000 K. The modes and the stiffness are kept as at 0 K, so a real crystal's coefficient usually rises further when hot.", "At 300 K the coefficient is the mean Grüneisen parameter, 2.19, times the heat capacity, 3.49 J/(K cm³), over three times the bulk modulus, 188.8 GPa by Reuss's bound, all at the volume that zero-point motion gives at 0 K. The first two multiply to the thermal pressure coefficient, by which the pressure rises at fixed volume: 7.63 MPa/K.", "The lowest third of the modes, at 123 cm⁻¹ on average and with 93% of their kinetic energy on Ni, have a Grüneisen parameter of 2.31, and add 5.1 × 10⁻⁶/K to the mean coefficient. For the middle third (200 cm⁻¹, 94% on Ni) those are 2.14 and 4.5, and for the highest (334 cm⁻¹, 62% on P) 2.10 and 3.9.", "If the cell were held, the thermal pressure would grow by 7.77 across c and 7.36 along c, in MPa/K. The compliances that turn that into strain, at the volume of 0 K, are S₁₁ + S₁₂ = 4.46, S₁₃ = −2.69 and S₃₃ = 7.13 per TPa.", "Zero-point motion changes the static crystal's volume by +0.69%, and warming to 300 K by a further +0.79%. That takes the bulk modulus from the static crystal's 192.7 GPa to 184.3. The heat capacity at 300 K is 22.5 J/(K·mol of atoms) at constant volume, and 23.1 at constant pressure."], "on_the_method": {"caveats": ["The phonons are on a dense mesh, with the crystal pulled and pushed a little. The axes are those of its cell in I-4, with a = 8.88 and c = 4.32 Å. The values along them are very unsure: the length of our pulls alone can part two equivalent directions by 10 × 10⁻⁶/K, as it did when hcp Zr was treated as orthorhombic. It leaves out electrons, spins, defects, melting and other changes of phase, and any anharmonicity beyond the modes' shift with strain."]}}, "run_times": {"this_calculation": ["The learned potential PET-MAD, relaxation (16 atoms): 15 s on 4 vCPUs (AMD EPYC).", "The learned potential PET-MAD, relaxation, and quasi-harmonic phonons in supercells (16-atom unit cell): 3.1 min on 4 vCPUs (AMD EPYC).", "Together these used 13 vCPU-minutes."]}}